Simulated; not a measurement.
{"property": "core-level binding energies and their shifts (XPS)", "surface": "amorphous Al₂O₃ with 7.2 OH per nm²", "species": "ZrCp(NMe2)3 ((cyclopentadienyl)tris(dimethylamido)zirconium), adsorbed whole. 1 of its N is bonded to 1 Al of the surface. It accepts 1 hydrogen bond. Within the slab 1 Al–O bond opened.", "structure_from": "r²SCAN+rVV10 in our DFT code relaxed it, after a search with a learned potential. It's the lowest structure found in which the adsorbate stays whole, but the search also met a lower product of a reaction. In that functional it lies at -1.61 eV from the clean slab and the free adsorbate.", "series": ["Core levels after adsorption of compounds of Zr on amorphous Al₂O₃ with 7.2 OH per nm², changing the ligands", "Core levels after adsorption of ZrCp(NMe2)3 on hydroxylated amorphous oxides, changing the oxide"], "slab": "The slab was cut from a glass that the learned potential PET-MAD-S 1.6 quenched from the melt, and that r²SCAN+rVV10 relaxed to zero stress. Its lower part is held, and carries three split water molecules. That potential placed the water, and annealed the slab, and r²SCAN+rVV10 then chose among several forms. The cell holds 2 copies of that patch, and the counts and areas in its description are for one. Here its cell has 72 Al, 122 O, 51 H, Zr, 11 C and 3 N in all, on 2.22 nm², which makes 0.45 of the added species per nm². This is one patch of 1.1 nm² of one glass, whose sites differ from each other and from other patches'. The clean face is metastable, as a rearranged form of a slab of 111 atoms lies about 1.0 eV lower in r²SCAN+rVV10.", "definition": "A binding energy is the energy that takes one electron out of that atom's core shell, with the other electrons relaxed and the nuclei held, as in the main line of an X-ray photoelectron spectrum (XPS). It counts from the clean face's vacuum level, with the substrate's own lines held where they are on the clean face, as spectra are aligned in practice. A measured spectrum counts from the sample's Fermi level, and so lies several eV lower, so it's the distances between the lines here, the substrate's included, that compare with one. A shift is this line less the other, so that a positive one is a higher binding energy. Its initial-state part is the change in the depth of the shell's Kohn–Sham level without a hole, and its final-state part is the rest, which is negative where the hole is better screened. Satellites, multiplets and vibrations are left out.", "method": "Plane-wave PAW DFT in VASP 6.6.1, in r²SCAN, HSE06 and PBEsol, all on that one structure, with a cutoff of 450 eV, real-space projectors, Gaussian smearing of 0.05 eV, the Γ point, and the Coulomb kernel cut off across the vacuum. The PAW files are Al_GW, O, H, Zr_sv, C and N_GW. Each energy is the difference of two self-consistent total energies, with and without the hole (ΔSCF). The hole is spherical and has no spin, and the rest of the core is frozen. The runs have no spin. The electron leaves the slab. Our own classical correction turns the thin slab, with a hole in every cell, into a thick solid with one hole. It treats the hole as a charge in a layered dielectric (after Komsa and Pasquarello, Phys. Rev. Lett. 110, 095505, 2013), whose permittivity is the slab's own answer to a field in r²SCAN. With a hole the bands' fillings are held, with few or no empty bands, so VASP's warnings of too few bands and of their order are expected. The energy is minimised until a step gains under 3 meV, or for at most 16 steps (twice, if those still gain over 30), in PBEsol from the ground state's orbitals, and then in each other functional from the last one's. That aims at the state which grows out of the ground state, though where the hole pulls an empty level down, electrons can drift into it. Charges are Bader's, from critic2, and count the hole's own. They're only a rough guide to a shift, since a hole makes its atom's basin swell, and the border between two atoms of one element moves easily. So a species' gain of Bader electrons overstates what the hole draws from the slab, most of all where its atom is bonded to the surface. A bond here is a distance within about 0.4 Å of the sum of two covalent radii.", "scale": "The calculation gives only differences, so each functional is made to match one measured line of each element, which no shift depends on: Zr 3d5/2 at 178.8 eV from the Fermi level in zirconium (as given by the X-Ray Data Booklet), with HSE06 made to match r²SCAN on ZrCl4 gas instead; N 1s at 405.52 eV in NH3 gas (as given by Jana and Herbert, 2023); C 1s at 290.84 eV in CH4 gas (as given by Wang and Chong, 2025); Al 2p3/2 at 72.7 eV from the Fermi level in aluminium (as given by Preobrajenski et al., 2021), with HSE06 made to match r²SCAN on AlCl3 gas instead; O 1s at 539.9 eV in H2O gas (as given by Ozaki et al., 2016). ", "known_errors": "Our lab check was on OH, water and small molecules on oxides, half of them on TiO₂. r²SCAN missed 14 measured shifts between two lines of one element in one sample by 0.30 eV on average, or 11% of their mean size (HSE06 by 0.31 eV and PBEsol by 0.29 eV), and by 1.1 at most, and had the right sign in 14 of the 14 of 0.2 eV or more. It missed 4 distances between lines of unlike elements by 0.34 eV on average, or 0.16% (HSE06 by 0.26 eV and PBEsol by 0.53 eV), and by 0.5 at most. That met our own marks. It had no case like this one, with such a species on this sort of substrate, so these values' errors may be larger. A transition metal's own line in a compound is less sure: r²SCAN missed 6 measured shifts of Ti, Cr, Fe and Co between gases by 0.45 eV on average, or 18% (HSE06 by 0.30 eV). The scale of Zr and Al is set in a metallic crystal, and carries over to other materials less well. On such scales r²SCAN's binding energies of gases were off from measurements by -0.1 to +0.1 eV for Sn, -1.2 to -0.3 eV for Ti, -1.1 to -0.3 eV for Cr, +0.3 to +0.4 eV for Fe and +0.2 to +0.9 eV for Co (at most 0.3%), and no other element was tested. A distance between such a line and another element's has that error too, and shifts between like compounds should be surer. On the molecules by which we chose the PAW files, r²SCAN's shifts differed on average from those of all-electron PySCF, whose whole core relaxes, by 0.05 eV for Zr (2%; 4 molecules; 0.05 eV in the final-state part alone), 0.04 eV for N (1%; 8 molecules; 0.02 eV in the final-state part alone), 0.05 eV for C (1%; 10 molecules; 0.03 eV in the final-state part alone), 0.15 eV for Al (6%; 6 molecules; 0.09 eV in the final-state part alone) and 0.03 eV for O (2%; 8 molecules; 0.05 eV in the final-state part alone). In tests on a few insulators and semiconductors, a line moved by 0.03 eV on average and 0.16 at most with the holes twice as far apart, at the same coverage (21 holes, in PBEsol); by 0.03 eV on average and 0.10 at most with a thicker slab (9 holes, in PBEsol); by 0.01 eV on average and 0.08 at most with a finer k-mesh (15 holes, in PBEsol); by 0.03 eV on average and 0.13 at most with a cutoff of 600 eV and exact projectors (9 holes, in r²SCAN). Between our thin slabs of one compound, the distance of the substrate's own lines from each other varies by up to about 0.4 eV (0.7 in SrTiO₃). No shift of a surface species from a free molecule was checked against measurements, and such a one also has the error of the face's vacuum level. The lines are for this coverage, and include the field of the species in the other cells. In three PBEsol tests outside metals, a quarter of the coverage moved a line by 0.14 to 0.37 eV, or 14 to 27% of the species' change to the vacuum level. A line also depends on its structure: bonds 0.02 Å shorter moved one molecule's Hf 4f by 0.22 eV.", "substrate": {"about": "Its own lines are of a hole on one atom near the clean slab's middle, which is only 5 Å under its outermost atoms, moved by their initial-state shifts to the mean of that element's atoms there.", "binding_energy_eV": {"Al 2p3/2": {"r²SCAN": 79.2, "HSE06": 79.16, "PBEsol": 78.93}, "O 1s": {"r²SCAN": 536.03, "HSE06": 535.99, "PBEsol": 536.04}}, "standard_deviation_of_those_atoms'_levels_in_r²SCAN_eV": {"Al": 0.38, "O": 0.44}, "electronic_permittivity_in_the_slab's_middle_in_r²SCAN": 2.8, "change_of_the_vacuum_level_from_the_clean_face's_in_r²SCAN_eV": -0.64}, "lines": [{"line": "Zr 3d5/2", "atom": "Zr1", "which_is": "Zr in ZrCp(NMe2)3, bonded to 3 N and 5 C", "atoms_like_it_with_itself": 1, "bond_lengths_ang": {"N": [2.04, 2.08, 2.36], "C": [2.51, 2.52, 2.52, 2.54, 2.54]}, "height_over_the_clean_face's_outermost_heavy_atom_ang": 1.7, "binding_energy_eV": {"r²SCAN": 186.37, "HSE06": 186.32, "PBEsol": 186.07}, "shifts": [{"from": "free ZrCp(NMe2)3's Zr bonded to 3 N and 5 C", "eV": {"r²SCAN": 0.91, "HSE06": 0.93, "PBEsol": 0.89}, "initial-state_part_in_r²SCAN_eV": 1.55, "final-state_part_in_r²SCAN_eV": -0.64}], "in_r²SCAN": {"bader_charge_without_and_with_the_hole_e": [2.27, 2.13], "species'_gain_of_bader_electrons_with_the_hole": 0.1, "correction_for_the_hole's_images_already_included_eV": 2.0}}, {"line": "N 1s", "atom": "N2", "which_is": "N in ZrCp(NMe2)3, bonded to 2 C and Zr, and to Al of the surface", "atoms_like_it_with_itself": 1, "bond_lengths_ang": {"C": [1.48, 1.48], "Zr": [2.36], "surface Al": [1.98]}, "height_over_the_clean_face's_outermost_heavy_atom_ang": 0.2, "binding_energy_eV": {"r²SCAN": 403.57, "HSE06": 403.68, "PBEsol": 403.69}, "shifts": [{"from": "free ZrCp(NMe2)3's N bonded to 2 C and Zr (the mean of 3 such atoms, at 402.79 eV in r²SCAN, which lie from 402.59 to 402.92)", "eV": {"r²SCAN": 0.78, "HSE06": 0.87, "PBEsol": 0.7}, "initial-state_part_in_r²SCAN_eV": 1.31, "final-state_part_in_r²SCAN_eV": -0.53}], "in_r²SCAN": {"bader_charge_without_and_with_the_hole_e": [-1.39, -1.26], "species'_gain_of_bader_electrons_with_the_hole": 0.12, "correction_for_the_hole's_images_already_included_eV": 1.88}}, {"line": "C 1s", "atom": "C3", "which_is": "C in ZrCp(NMe2)3, bonded to 3 H and N", "atoms_like_it_with_itself": 6, "bond_lengths_ang": {"H": [1.09, 1.1, 1.1], "N": [1.46]}, "height_over_the_clean_face's_outermost_heavy_atom_ang": 2.4, "binding_energy_eV": {"r²SCAN": 290.83, "HSE06": 290.85, "PBEsol": 290.79}, "shifts": [{"from": "free ZrCp(NMe2)3's C bonded to 3 H and N", "eV": {"r²SCAN": 0.02, "HSE06": 0.04, "PBEsol": -0.01}, "initial-state_part_in_r²SCAN_eV": 0.65, "final-state_part_in_r²SCAN_eV": -0.63}], "in_r²SCAN": {"bader_charge_without_and_with_the_hole_e": [0.39, -0.77], "species'_gain_of_bader_electrons_with_the_hole": 0.07, "range_of_the_like_atoms'_initial-state_shifts_from_this_one_eV": [-0.14, 0.31], "correction_for_the_hole's_images_already_included_eV": 2.0}}, {"line": "N 1s", "atom": "N4", "which_is": "N in ZrCp(NMe2)3, bonded to 2 C and Zr", "atoms_like_it_with_itself": 1, "bond_lengths_ang": {"C": [1.45, 1.46], "Zr": [2.08]}, "hydrogen_bonds": ["accepted from O, 1.90 Å from the H"], "height_over_the_clean_face's_outermost_heavy_atom_ang": 1.4, "binding_energy_eV": {"r²SCAN": 403.05, "HSE06": 403.08, "PBEsol": 403.23}, "shifts": [{"from": "free ZrCp(NMe2)3's N bonded to 2 C and Zr (the mean of 3 such atoms, at 402.79 eV in r²SCAN, which lie from 402.59 to 402.92)", "eV": {"HSE06": 0.27, "PBEsol": 0.24}, "initial-state_part_in_r²SCAN_eV": 0.98, "final-state_part_in_r²SCAN_eV": -0.73}], "in_r²SCAN": {"bader_charge_without_and_with_the_hole_e": [-1.29, -1.22], "species'_gain_of_bader_electrons_with_the_hole": 0.1, "correction_for_the_hole's_images_already_included_eV": 1.95}}, {"line": "N 1s", "atom": "N5", "which_is": "N in ZrCp(NMe2)3, bonded to 2 C and Zr", "atoms_like_it_with_itself": 1, "bond_lengths_ang": {"C": [1.44, 1.46], "Zr": [2.04]}, "height_over_the_clean_face's_outermost_heavy_atom_ang": 3.1, "binding_energy_eV": {"r²SCAN": 403.47, "HSE06": 403.47, "PBEsol": 403.65}, "shifts": [{"from": "free ZrCp(NMe2)3's N bonded to 2 C and Zr (the mean of 3 such atoms, at 402.79 eV in r²SCAN, which lie from 402.59 to 402.92)", "eV": {"HSE06": 0.66}, "initial-state_part_in_r²SCAN_eV": 1.35, "final-state_part_in_r²SCAN_eV": -0.68}], "in_r²SCAN": {"bader_charge_without_and_with_the_hole_e": [-1.27, -1.2], "species'_gain_of_bader_electrons_with_the_hole": 0.09, "correction_for_the_hole's_images_already_included_eV": 2.03}}, {"line": "C 1s", "atom": "C6", "which_is": "C in ZrCp(NMe2)3, bonded to H, 2 C and Zr", "atoms_like_it_with_itself": 5, "bond_lengths_ang": {"H": [1.08], "C": [1.41, 1.41], "Zr": [2.52]}, "height_over_the_clean_face's_outermost_heavy_atom_ang": 3.0, "binding_energy_eV": {"r²SCAN": 290.25, "HSE06": 290.37, "PBEsol": 290.29}, "shifts": [{"from": "free ZrCp(NMe2)3's C bonded to H, 2 C and Zr", "eV": {"r²SCAN": 0.41, "HSE06": 0.43, "PBEsol": 0.4}, "initial-state_part_in_r²SCAN_eV": 0.97, "final-state_part_in_r²SCAN_eV": -0.56}], "in_r²SCAN": {"bader_charge_without_and_with_the_hole_e": [-0.14, -1.28], "species'_gain_of_bader_electrons_with_the_hole": 0.08, "range_of_the_like_atoms'_initial-state_shifts_from_this_one_eV": [-0.14, 0.06], "correction_for_the_hole's_images_already_included_eV": 2.03}}, {"line": "Al 2p3/2", "atom": "Al7", "which_is": "surface Al bonded to 4 O, and to N of the species", "atoms_like_it_with_itself": 1, "bond_lengths_ang": {"O": [1.83, 1.9, 1.9, 1.99], "species N": [1.98]}, "height_over_the_clean_face's_outermost_heavy_atom_ang": -1.7, "binding_energy_eV": {"r²SCAN": 79.49, "HSE06": 79.47, "PBEsol": 79.21}, "shifts": [{"from": "the substrate's own line", "eV": {"r²SCAN": 0.3, "HSE06": 0.31, "PBEsol": 0.27}, "initial-state_part_in_r²SCAN_eV": 0.37, "final-state_part_in_r²SCAN_eV": -0.07}], "in_r²SCAN": {"bader_charge_without_and_with_the_hole_e": [2.5, 2.89], "correction_for_the_hole's_images_already_included_eV": 1.76}}], "agreement_of_the_functionals": {"shifts_whose_sign_they_agree_on": 6, "shifts_whose_sign_they_disagree_on": 0, "other_shifts_within_0.1_eV_of_zero_in_one_or_more": 1, "their_mean_span": "0.05 eV, or 11% of the shifts' mean size"}, "clean_face's_top_atoms'_binding_energies_in_r²SCAN_eV": ["Al bonded to 5 O, 1.4 Å deep: 79.40", "Al bonded to 5 O, 3.2 Å deep: 79.84", "Al bonded to 6 O, 2.8 Å deep: 79.67", "Al bonded to 4 O, 3.0 Å deep: 79.31"], "structure": {"about": "In Å, with z along the outward normal. The atoms with lines are numbered, and the rest of the species and the slab's nearest atoms follow.", "cell_ang": [[14.947, 0.0, 0.0], [-0.473, 14.837, 0.0], [0.0, 0.0, 27.0]], "atoms": ["Zr1 0.00 0.00 0.00", "N2 1.17 1.37 -1.52", "C3 -2.96 -0.76 0.64", "N4 -1.91 -0.74 -0.37", "N5 -0.42 1.43 1.39", "C6 0.15 -2.18 1.25", "Al7 0.84 0.91 -3.43", "C 0.67 -1.20 2.12", "C 1.88 -0.72 1.56", "C 2.10 -1.39 0.34", "C 1.02 -2.29 0.14", "H 0.22 -0.88 3.04", "H 2.52 0.04 1.99", "H 2.93 -1.26 -0.33", "H 0.87 -2.94 -0.71", "H -0.77 -2.73 1.39", "C -1.52 2.28 0.96", "C 0.07 1.87 2.68", "H -2.34 2.25 1.70", "H -1.20 3.32 0.86", "H -1.95 1.97 0.00", "H -0.72 1.79 3.45", "H 0.37 2.92 2.64", "H 0.92 1.29 3.01", "C -2.08 -1.85 -1.28", "H -2.07 -2.82 -0.75", "H -3.04 -1.77 -1.81", "H -1.29 -1.85 -2.04", "H -3.94 -0.62 0.18", "H -2.98 -1.73 1.17", "H -2.81 0.03 1.38", "C 0.72 2.74 -1.23", "C 2.63 1.36 -1.26", "H -0.36 2.82 -1.34", "H 1.18 3.46 -1.91", "H 0.98 3.03 -0.20", "H 3.12 2.18 -1.80", "H 2.85 1.50 -0.20", "H 3.09 0.43 -1.60", "O -0.96 1.15 -3.58", "O 0.72 -0.94 -3.03", "O 1.25 2.63 -4.12", "H -2.82 0.60 -1.36", "O 2.67 0.58 -4.14", "H -1.24 4.17 -2.77", "H 2.83 -3.17 -1.59", "O -3.28 1.34 -1.79", "O 2.96 -2.52 -2.28", "H -1.70 -4.90 -1.80", "O 0.36 -0.11 -5.54", "O -2.10 3.75 -2.75", "H 0.23 -3.61 -3.02", "H 1.54 -1.37 -2.71", "O -1.57 -1.38 -4.53", "H 5.75 2.64 -1.74", "O -4.28 -1.67 -4.23", "Al 2.87 2.23 -4.71", "O -0.08 -3.50 -3.92", "O 4.34 3.11 -4.17", "Al -1.42 0.36 -5.23", "Al 0.18 -1.77 -4.63", "H -3.59 -0.29 -4.37", "Al -2.54 1.94 -3.22"]}, "run_times": ["the ground state of a slab in VASP, in PBEsol and then r²SCAN and then HSE06, with its answer to a field (260 atoms): 6,260 s on 16 vCPUs (AMD EPYC).", "a core hole of a slab in VASP, in PBEsol and then r²SCAN and then HSE06, 7 runs (260 atoms): 3,028 to 3,860 s each on 16 vCPUs (AMD EPYC)."]}